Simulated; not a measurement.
{"formula": "Mg14GaSn", "space_group": "P4/mmm", "property": "orbital make-up of the electronic states", "method": {"name": "r²SCAN, with Löwdin's projections of the states", "program": "our DFT code", "known_error": "In our tests on 61 crystals, our DFT code and VASP agreed within 0.05 eV on a centre and 1 point on a share nine times in ten, but another choice of orbitals often changes a share by 10 to 60% of itself, and typically moves a centre by 0.1 eV, or by 0.3 for an early metal's d and 0.7 for a metal's p."}, "notes": ["Our DFT code projects the states on free atoms' orbitals, made orthogonal by Löwdin's method, and our own script averages over energy, so counts and shares are approximate.", "A shell's centre is the mean energy of the middle 80% of its filled states, over all its element's atoms, and its marks are the means around their 10% and 90% points. Its count includes its share of the bonds, so a formally empty shell has one too.", "Energies are from the Fermi level, and states are counted down to −17 eV. A shell may have gaps between its marks, so its centre is a mean and needn't be a level. Weight in a distant band can pull a mark far out, and the centre too.", "Densities of states are of both spins, and are converged to about 5%, except beside narrow peaks and in dips. Those at the Fermi level are averaged over about 0.1 eV, so beside a steep edge they take in its tail.", "These states are calculated without spin–orbit coupling, which would split Sn 5p."], "caution": "Some of these results are doubtful; see the notes after them.", "structure": {"cell": {"a": 6.262, "c": 8.963}, "sites": [["Mg", "1a", 0, 0, 0], ["Mg", "1c", 0.5, 0.5, 0], ["Mg", "2e", 0, 0.5, 0.5], ["Mg", "2f", 0, 0.5, 0], ["Mg", "8r", 0.2466, 0.2466, 0.2572], ["Ga", "1b", 0, 0, 0.5], ["Sn", "1d", 0.5, 0.5, 0.5]], "relaxed_in": "r²SCAN", "starting_structure": "a calculated one from the Alexandria database"}, "values": {"filled_shells": {"Ga 4s": {"electrons_per_atom": 1.7, "centre_eV": -6.06, "lower_mark_eV": -7.6, "upper_mark_eV": -2.5}, "Ga 4p": {"electrons_per_atom": 3.6, "centre_eV": -2.39, "lower_mark_eV": -5.0, "upper_mark_eV": -0.6}, "Sn 5s": {"electrons_per_atom": 1.8, "centre_eV": -7.58, "lower_mark_eV": -8.9, "upper_mark_eV": -3.0}, "Sn 5p": {"electrons_per_atom": 4.2, "centre_eV": -2.89, "lower_mark_eV": -5.2, "upper_mark_eV": -0.7}}, "states_at_the_fermi_level_per_eV_per_atom": 0.34, "mean_states_per_eV_per_atom_in_ranges_from_the_fermi_level": {"−1.5 to 0 eV": 0.38, "−0.3 to 0 eV": 0.39, "0 to 0.3 eV": 0.37, "0 to 1.5 eV": 0.4}, "shares_at_the_fermi_level_percent": {"Ga 4p": 10, "Sn 5p": 8, "Ga 4s": 1, "Sn 5s": 1, "the rest": 81}, "states_at_the_fermi_level_per_eV_per_atom_of_its_element": {"Ga 4s": 0.047, "Ga 4p": 0.52, "Sn 5s": 0.033, "Sn 5p": 0.44}}, "ground_state": {"method": "r²SCAN", "program": "our DFT code", "energy_above_hull_meV_per_atom": 44, "magnetic_order": "none"}, "notes_on_the_results": {"notes": ["Within 1.5 eV of the Fermi level the density of states, per eV and atom and averaged over about 0.1 eV, is highest (0.43) at +0.95 eV. Within 1.5 eV of the Fermi level it is lowest (0.34) at the Fermi level.", "The rest of the states lies in shells that aren't named, such as most elements' outer s, or in no orbital, as between the atoms. At the Fermi level it is so large that the named shells are a poor description. Most metals' empty p shells aren't projected on, so their neighbours' counts and shares take in part of that weight."]}, "run_times": {"this_property": ["Our DFT code, r²SCAN single point with density of states (16 atoms, 144 k-points, 968-point k-mesh for the density of states): 22 s on 16 vCPUs (AMD EPYC)."]}}